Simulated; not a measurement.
{"material": "β-In₀.₅Ga₁.₅O₃/β-In₀.₂₅Ga₁.₇₅O₃ on β-In₀.₅Ga₁.₅O₃(010)", "family": "junctions of β-Ga₂O₃'s alloys", "design": {"substrate": "beta-In0.5Ga1.5O3", "face": "010", "first": "beta-In0.5Ga1.5O3", "second": "beta-In0.25Ga1.75O3"}, "junction": "β-In₀.₅Ga₁.₅O₃/β-In₀.₂₅Ga₁.₇₅O₃ on β-In₀.₅Ga₁.₅O₃(010)", "structure": "β-gallia", "substrate": "β-In₀.₅Ga₁.₅O₃", "face": "(010)", "method": {"program": "dft", "version": "0.2.0 for most permittivities and relaxations of superlattices", "settings": "PAW at 520 eV. Each layer is relaxed in r²SCAN as a strained bulk crystal. Its band edges are those of a dielectric-dependent hybrid, which is PBE0 with its share of exact exchange set once to the inverse of the layer's electronic permittivity in r²SCAN. r²SCAN adds the shifts from a finer k-mesh and from spin–orbit coupling. The potentials at the atoms of an r²SCAN superlattice line up the two layers, whose middles are held while the interfaces relax, and the barriers are the mean of its two interfaces'."}, "check_against_measurements": {"summary": "The barrier for electrons was compared with 10 measured junctions of β-(Al,Ga)₂O₃ on β-Ga₂O₃ (Bhuiyan et al., 2020, 2021 and 2023; Wakabayashi et al., 2018), each a valence offset from photoemission plus measured gaps, with up to 52% Al, which was rounded to eighths. Its mean error was 0.07 eV in a value and 0.12 eV in a change between two junctions, but nine of the ten come from one laboratory and are uncertain by 0.15 to 0.2 eV, and four are on (100), which isn't offered here since its calculated value depends by up to 0.2 eV on where the alloy's cell is cut. The barrier for holes, on which the type of alignment rests, failed its check, and the face's effect, alloys with In or more Al, other substrates and the gaps are unchecked.", "properties": {"barrier for electrons": {"bar": "met", "least_change_taken_as_resolved": "0.2 eV"}}, "failed": {"barrier for holes": "an error in a change of 0.133 eV, against a bar of 0.06 and 0.125 for predicting no change"}}, "warnings": "An alloy is one small ordered cell, the interfaces are undoped, and the atoms don't vibrate. Whether a layer could be grown, or would relax its strain, separate or take another structure, is untested.", "definitions": "The barrier for electrons is the second layer's conduction edge less the first's, and that for holes is the first's valence edge less the second's. Of the four methods, the last is the result, and the only one that the check against measurements speaks of. The substrate only sets the lattice in the plane. Strain is positive under tension, against a lattice that in an alloy is interpolated linearly between calculated ones.", "barriers_from_the_first_layer_into_the_second_eV": {"r²SCAN": {"electrons": 0.162, "holes": 0.01}, "HSE06": {"electrons": 0.171, "holes": 0.016}, "dielectric-dependent hybrid": {"electrons": 0.173, "holes": 0.017}, "that hybrid with spin–orbit coupling": {"electrons": 0.173, "holes": 0.016}}, "calculated_alignment": "between straddling and staggered, as one barrier is under 0.1 eV", "layers": [{"material": "β-In₀.₅Ga₁.₅O₃", "is_an_ordered_model_of_an_alloy": true, "strains_along_the_cell_vectors_in_the_plane_percent": [0.0, 0.0], "principal_strains_in_the_plane_percent": [0.0, 0.0], "strain_along_the_growth_percent": 0.15, "mean_bonds_A": {"In–O": 2.15, "Ga–O": 2.029, "Ga–O in tetrahedra": 1.851}, "electronic_permittivity_r2scan": 3.85, "share_of_exact_exchange": 0.26, "orbitals_of_the_edges_r2scan": {"valence": {"O 2p": 0.986, "Ga 3d": 0.011}, "conduction": {"O 2s": 0.296, "O 2p": 0.023, "In 5s": 0.194, "Ga 4s": 0.474, "Ga 4p": 0.01}}, "gap_eV": {"r²SCAN": 2.48, "HSE06": 3.59, "dielectric-dependent hybrid": 4.399, "that hybrid with spin–orbit coupling": 4.401}, "structure_before_relaxing_A": {"symbols": ["O", "O", "O", "O", "O", "O", "O", "O", "O", "O", "O", "O", "In", "In", "Ga", "Ga", "Ga", "Ga", "Ga", "Ga"], "cell": [[5.914, 0.0, 0.0], [-2.803659, 12.302578, 0.0], [0.0, 0.0, 3.133]], "positions": [[0.187936, 2.029925, 0.0], [2.844549, 2.128346, 0.0], [0.129283, 6.102079, 0.0], [2.981058, 6.200499, 0.0], [0.265792, 10.174232, 0.0], [2.922405, 10.272652, 0.0], [4.382887, 0.04921, 1.5665], [1.667622, 4.022943, 1.5665], [4.324234, 4.121364, 1.5665], [-1.213893, 8.181214, 1.5665], [1.44272, 8.279635, 1.5665], [-1.272546, 12.253367, 1.5665], [3.10376, 4.182876, 0.0], [0.006581, 8.119701, 0.0], [1.408411, 1.968412, 1.5665], [1.70193, 10.334165, 1.5665], [4.449301, 1.107232, 0.0], [-1.33896, 11.195346, 0.0], [0.06287, 5.044057, 1.5665], [3.047471, 7.258521, 1.5665]]}, "structure_after_relaxing_A": {"symbols": ["O", "O", "O", "O", "O", "O", "O", "O", "O", "O", "O", "O", "In", "In", "Ga", "Ga", "Ga", "Ga", "Ga", "Ga"], "cell": [[5.914, 0.0, 0.0], [-2.803659, 12.302578, 0.0], [0.0, 0.0, 3.137597]], "positions": [[0.170061, 1.888547, -0.0], [2.790855, 1.981729, 0.0], [0.14617, 5.973282, 0.0], [2.964171, 6.329296, 0.0], [0.319486, 10.320848, 0.0], [2.94028, 10.414031, -0.0], [4.399977, 0.079452, 1.568798], [1.546366, 3.880806, 1.568798], [4.408834, 4.072004, 1.568798], [-1.298493, 8.230574, 1.568798], [1.563975, 8.421772, 1.568798], [-1.289636, 12.223125, 1.568798], [3.036907, 4.163199, -0.0], [0.073434, 8.139379, 0.0], [1.35342, 1.839714, 1.568798], [1.756921, 10.462864, 1.568798], [4.425716, 1.058387, 0.0], [-1.315375, 11.244191, -0.0], [0.053391, 4.984941, 1.568798], [3.05695, 7.317637, 1.568798]]}}, {"material": "β-In₀.₂₅Ga₁.₇₅O₃", "is_an_ordered_model_of_an_alloy": true, "strains_along_the_cell_vectors_in_the_plane_percent": [0.9, 1.46], "principal_strains_in_the_plane_percent": [0.76, 1.81], "strain_along_the_growth_percent": -0.77, "mean_bonds_A": {"In–O": 2.153, "Ga–O": 2.021, "Ga–O in tetrahedra": 1.855}, "electronic_permittivity_r2scan": 3.84, "share_of_exact_exchange": 0.26, "orbitals_of_the_edges_r2scan": {"valence": {"O 2p": 0.982, "Ga 4p": 0.007, "Ga 3d": 0.006}, "conduction": {"O 2s": 0.303, "O 2p": 0.014, "In 5s": 0.107, "Ga 4s": 0.561, "Ga 4p": 0.015}}, "gap_eV": {"r²SCAN": 2.652, "HSE06": 3.778, "dielectric-dependent hybrid": 4.589, "that hybrid with spin–orbit coupling": 4.59}, "structure_before_relaxing_A": {"symbols": ["O", "O", "O", "O", "O", "O", "O", "O", "O", "O", "O", "O", "In", "Ga", "Ga", "Ga", "Ga", "Ga", "Ga", "Ga"], "cell": [[5.914, 0.0, 0.0], [-2.803659, 12.302578, 0.0], [0.0, 0.0, 3.06248]], "positions": [[0.187936, 2.029925, 0.0], [2.844549, 2.128346, 0.0], [0.129283, 6.102079, 0.0], [2.981058, 6.200499, 0.0], [0.265792, 10.174232, 0.0], [2.922405, 10.272652, 0.0], [4.382887, 0.04921, 1.53124], [1.667622, 4.022943, 1.53124], [4.324234, 4.121364, 1.53124], [-1.213893, 8.181214, 1.53124], [1.44272, 8.279635, 1.53124], [-1.272546, 12.253367, 1.53124], [3.10376, 4.182876, 0.0], [0.006581, 8.119701, 0.0], [1.408411, 1.968412, 1.53124], [1.70193, 10.334165, 1.53124], [4.449301, 1.107232, 0.0], [-1.33896, 11.195346, 0.0], [0.06287, 5.044057, 1.53124], [3.047471, 7.258521, 1.53124]]}, "structure_after_relaxing_A": {"symbols": ["O", "O", "O", "O", "O", "O", "O", "O", "O", "O", "O", "O", "In", "Ga", "Ga", "Ga", "Ga", "Ga", "Ga", "Ga"], "cell": [[5.914, 0.0, 0.0], [-2.803659, 12.302578, 0.0], [0.0, 0.0, 3.062354]], "positions": [[0.150501, 1.864125, 0.0], [2.791278, 2.00179, 0.0], [0.194969, 6.172286, 0.0], [3.032006, 6.381603, 0.0], [0.253662, 10.17281, 0.0], [2.907363, 10.298758, 0.0], [4.358687, -0.000362, 1.531177], [1.541298, 3.948303, 1.531177], [4.477123, 4.153218, 1.531177], [-1.152484, 8.199212, 1.531177], [1.46761, 8.352804, 1.531177], [-1.305177, 12.184684, 1.531177], [3.065254, 4.218298, 0.0], [0.05976, 8.150485, 0.0], [1.353346, 1.841392, 1.531177], [1.676913, 10.361318, 1.531177], [4.407102, 1.026816, 0.0], [-1.360265, 11.157047, 0.0], [0.090769, 5.135855, 1.531177], [3.093696, 7.405337, 1.531177]]}}], "superlattice": {"thicknesses_A": {"β-In₀.₂₅Ga₁.₇₅O₃": 10.7, "β-In₀.₅Ga₁.₅O₃": 11.0}, "atoms_held": [2, 5, 9, 12, 16, 19, 22, 25, 29, 32, 36, 39, 44, 47, 50, 53, 58, 61, 64, 67, 71, 74, 78, 81, 85, 88, 93, 96, 100, 103, 107, 110, 113, 116, 121, 124, 127, 130, 135, 138], "structure_before_relaxing_A": {"symbols": ["O", "O", "O", "O", "O", "O", "O", "O", "O", "O", "O", "O", "O", "O", "O", "O", "O", "O", "O", "O", "O", "O", "O", "O", "O", "O", "O", "O", "O", "O", "O", "O", "O", "O", "O", "O", "O", "O", "O", "O", "O", "O", "In", "In", "In", "In", "Ga", "Ga", "Ga", "Ga", "Ga", "Ga", "Ga", "Ga", "Ga", "Ga", "Ga", "Ga", "Ga", "Ga", "Ga", "Ga", "Ga", "Ga", "Ga", "Ga", "Ga", "Ga", "Ga", "Ga", "O", "O", "O", "O", "O", "O", "O", "O", "O", "O", "O", "O", "O", "O", "O", "O", "O", "O", "O", "O", "O", "O", "O", "O", "O", "O", "O", "O", "O", "O", "O", "O", "O", "O", "O", "O", "O", "O", "O", "O", "O", "O", "In", "In", "In", "In", "In", "In", "In", "Ga", "Ga", "Ga", "Ga", "Ga", "Ga", "Ga", "Ga", "Ga", "Ga", "Ga", "Ga", "Ga", "Ga", "Ga", "Ga", "Ga", "Ga", "Ga", "Ga", "Ga"], "cell": [[5.914, 0.0, 0.0], [-2.803659, 12.302578, 0.0], [0.0, 0.0, 21.699829]], "positions": [[0.150501, 1.864125, 0.0], [0.150501, 1.864125, 3.062354], [0.150501, 1.864125, 6.124708], [0.150501, 1.864125, 9.187062], [2.791278, 2.00179, 3.062354], [2.791278, 2.00179, 6.124708], [2.791278, 2.00179, 9.187062], [0.194969, 6.172286, 0.0], [0.194969, 6.172286, 3.062354], [0.194969, 6.172286, 6.124708], [0.194969, 6.172286, 9.187062], [3.032006, 6.381603, 3.062354], [3.032006, 6.381603, 6.124708], [3.032006, 6.381603, 9.187062], [0.253662, 10.17281, 0.0], [0.253662, 10.17281, 3.062354], [0.253662, 10.17281, 6.124708], [0.253662, 10.17281, 9.187062], [2.907363, 10.298758, 3.062354], [2.907363, 10.298758, 6.124708], [2.907363, 10.298758, 9.187062], [1.555028, 12.302216, 1.531177], [1.555028, 12.302216, 4.593531], [1.555028, 12.302216, 7.655885], [1.541298, 3.948303, 1.531177], [1.541298, 3.948303, 4.593531], [1.541298, 3.948303, 7.655885], [1.541298, 3.948303, 10.718239], [4.477123, 4.153218, 1.531177], [4.477123, 4.153218, 4.593531], [4.477123, 4.153218, 7.655885], [-1.152484, 8.199212, 1.531177], [-1.152484, 8.199212, 4.593531], [-1.152484, 8.199212, 7.655885], [-1.152484, 8.199212, 10.718239], [1.46761, 8.352804, 1.531177], [1.46761, 8.352804, 4.593531], [1.46761, 8.352804, 7.655885], [-1.305177, 12.184684, 1.531177], [-1.305177, 12.184684, 4.593531], [-1.305177, 12.184684, 7.655885], [-1.305177, 12.184684, 10.718239], [3.065254, 4.218298, 0.0], [3.065254, 4.218298, 3.062354], [3.065254, 4.218298, 6.124708], [3.065254, 4.218298, 9.187062], [0.05976, 8.150485, 3.062354], [0.05976, 8.150485, 6.124708], [0.05976, 8.150485, 9.187062], [1.353346, 1.841392, 1.531177], [1.353346, 1.841392, 4.593531], [1.353346, 1.841392, 7.655885], [1.676913, 10.361318, 1.531177], [1.676913, 10.361318, 4.593531], [1.676913, 10.361318, 7.655885], [1.676913, 10.361318, 10.718239], [4.407102, 1.026816, 0.0], [4.407102, 1.026816, 3.062354], [4.407102, 1.026816, 6.124708], [4.407102, 1.026816, 9.187062], [-1.360265, 11.157047, 3.062354], [-1.360265, 11.157047, 6.124708], [-1.360265, 11.157047, 9.187062], [0.090769, 5.135855, 1.531177], [0.090769, 5.135855, 4.593531], [0.090769, 5.135855, 7.655885], [3.093696, 7.405337, 1.531177], [3.093696, 7.405337, 4.593531], [3.093696, 7.405337, 7.655885], [3.093696, 7.405337, 10.718239], [0.170061, 1.888547, 12.287038], [0.170061, 1.888547, 15.424635], [0.170061, 1.888547, 18.562232], [2.790855, 1.981729, 12.287038], [2.790855, 1.981729, 15.424635], [2.790855, 1.981729, 18.562232], [2.790855, 1.981729, 0.0], [0.14617, 5.973282, 12.287038], [0.14617, 5.973282, 15.424635], [0.14617, 5.973282, 18.562232], [2.964171, 6.329296, 12.287038], [2.964171, 6.329296, 15.424635], [2.964171, 6.329296, 18.562232], [2.964171, 6.329296, 0.0], [0.319486, 10.320848, 12.287038], [0.319486, 10.320848, 15.424635], [0.319486, 10.320848, 18.562232], [2.94028, 10.414031, 12.287038], [2.94028, 10.414031, 15.424635], [2.94028, 10.414031, 18.562232], [2.94028, 10.414031, 0.0], [4.399977, 0.079452, 10.718239], [4.399977, 0.079452, 13.855836], [4.399977, 0.079452, 16.993433], [4.399977, 0.079452, 20.13103], [1.546366, 3.880806, 13.855836], [1.546366, 3.880806, 16.993433], [1.546366, 3.880806, 20.13103], [4.408834, 4.072004, 10.718239], [4.408834, 4.072004, 13.855836], [4.408834, 4.072004, 16.993433], [4.408834, 4.072004, 20.13103], [-1.298493, 8.230574, 13.855836], [-1.298493, 8.230574, 16.993433], [-1.298493, 8.230574, 20.13103], [1.563975, 8.421772, 10.718239], [1.563975, 8.421772, 13.855836], [1.563975, 8.421772, 16.993433], [1.563975, 8.421772, 20.13103], [-1.289636, 12.223125, 13.855836], [-1.289636, 12.223125, 16.993433], [-1.289636, 12.223125, 20.13103], [3.036907, 4.163199, 12.287038], [3.036907, 4.163199, 15.424635], [3.036907, 4.163199, 18.562232], [0.073434, 8.139379, 12.287038], [0.073434, 8.139379, 15.424635], [0.073434, 8.139379, 18.562232], [0.073434, 8.139379, 0.0], [1.35342, 1.839714, 10.718239], [1.35342, 1.839714, 13.855836], [1.35342, 1.839714, 16.993433], [1.35342, 1.839714, 20.13103], [1.756921, 10.462864, 13.855836], [1.756921, 10.462864, 16.993433], [1.756921, 10.462864, 20.13103], [4.425716, 1.058387, 12.287038], [4.425716, 1.058387, 15.424635], [4.425716, 1.058387, 18.562232], [-1.315375, 11.244191, 12.287038], [-1.315375, 11.244191, 15.424635], [-1.315375, 11.244191, 18.562232], [-1.315375, 11.244191, 0.0], [0.053391, 4.984941, 10.718239], [0.053391, 4.984941, 13.855836], [0.053391, 4.984941, 16.993433], [0.053391, 4.984941, 20.13103], [3.05695, 7.317637, 13.855836], [3.05695, 7.317637, 16.993433], [3.05695, 7.317637, 20.13103]]}, "structure_after_relaxing_A": {"symbols": ["O", "O", "O", "O", "O", "O", "O", "O", "O", "O", "O", "O", "O", "O", "O", "O", "O", "O", "O", "O", "O", "O", "O", "O", "O", "O", "O", "O", "O", "O", "O", "O", "O", "O", "O", "O", "O", "O", "O", "O", "O", "O", "In", "In", "In", "In", "Ga", "Ga", "Ga", "Ga", "Ga", "Ga", "Ga", "Ga", "Ga", "Ga", "Ga", "Ga", "Ga", "Ga", "Ga", "Ga", "Ga", "Ga", "Ga", "Ga", "Ga", "Ga", "Ga", "Ga", "O", "O", "O", "O", "O", "O", "O", "O", "O", "O", "O", "O", "O", "O", "O", "O", "O", "O", "O", "O", "O", "O", "O", "O", "O", "O", "O", "O", "O", "O", "O", "O", "O", "O", "O", "O", "O", "O", "O", "O", "O", "O", "In", "In", "In", "In", "In", "In", "In", "Ga", "Ga", "Ga", "Ga", "Ga", "Ga", "Ga", "Ga", "Ga", "Ga", "Ga", "Ga", "Ga", "Ga", "Ga", "Ga", "Ga", "Ga", "Ga", "Ga", "Ga"], "cell": [[5.914, 0.0, 0.0], [-2.803659, 12.302578, 0.0], [0.0, 0.0, 21.699829]], "positions": [[0.164506, 1.878744, -0.031995], [0.154065, 1.876652, 3.060473], [0.150501, 1.864125, 6.124708], [0.159369, 1.875245, 9.198624], [2.792059, 1.991619, 3.073971], [2.791278, 2.00179, 6.124708], [2.794428, 1.993149, 9.18514], [0.171625, 5.9928, -0.053995], [0.180304, 6.148931, 3.037034], [0.194969, 6.172286, 6.124708], [0.180917, 6.150036, 9.219301], [3.003375, 6.337832, 3.091361], [3.032006, 6.381603, 6.124708], [3.004159, 6.338024, 9.17067], [0.311891, 10.304632, -0.023283], [0.263604, 10.190111, 3.065219], [0.253662, 10.17281, 6.124708], [0.26082, 10.192641, 9.184581], [2.909305, 10.339657, 3.065834], [2.907363, 10.298758, 6.124708], [2.90834, 10.350933, 9.193333], [1.577366, 12.342123, 1.517512], [1.555028, 12.302216, 4.593531], [1.558368, 12.314794, 7.662004], [1.544673, 3.910387, 1.527969], [1.541298, 3.948303, 4.593531], [1.540323, 3.946166, 7.655642], [1.545545, 3.912788, 10.733242], [4.44731, 4.105114, 1.516861], [4.477123, 4.153218, 4.593531], [4.479619, 4.1514, 7.657234], [-1.228109, 8.223053, 1.674623], [-1.152484, 8.199212, 4.593531], [-1.156596, 8.189205, 7.63695], [-1.224772, 8.220121, 10.583217], [1.512852, 8.382438, 1.62398], [1.46761, 8.352804, 4.593531], [1.469601, 8.352366, 7.654647], [-1.298109, 12.203654, 1.528792], [-1.305177, 12.184684, 4.593531], [-1.302542, 12.18888, 7.654542], [-1.296966, 12.205741, 10.734079], [3.04184, 4.191006, -0.021421], [3.06251, 4.187005, 3.067484], [3.065254, 4.218298, 6.124708], [3.063978, 4.186009, 9.188604], [0.068804, 8.158804, 3.103495], [0.05976, 8.150485, 6.124708], [0.064869, 8.163124, 9.143711], [1.353549, 1.838698, 1.5184], [1.353346, 1.841392, 4.593531], [1.354141, 1.839044, 7.657205], [1.715707, 10.414884, 1.523557], [1.676913, 10.361318, 4.593531], [1.680697, 10.379348, 7.664193], [1.71697, 10.416263, 10.742511], [4.418294, 1.051686, -0.02844], [4.415101, 1.033815, 3.065984], [4.407102, 1.026816, 6.124708], [4.418124, 1.038067, 9.197029], [-1.347213, 11.166735, 3.057803], [-1.360265, 11.157047, 6.124708], [-1.346474, 11.176856, 9.198354], [0.074288, 5.055692, 1.53684], [0.090769, 5.135855, 4.593531], [0.092141, 5.13619, 7.664045], [3.076559, 7.363916, 1.571443], [3.093696, 7.405337, 4.593531], [3.092067, 7.39125, 7.658634], [3.075527, 7.366229, 10.693147], [0.164528, 1.878496, 12.299293], [0.170061, 1.888547, 15.424635], [0.167315, 1.892489, 18.554519], [2.790712, 1.992851, 12.284268], [2.790855, 1.981729, 15.424635], [2.789376, 1.980454, 18.557547], [2.790249, 1.989631, -0.017707], [0.171958, 5.992648, 12.319909], [0.14617, 5.973282, 15.424635], [0.14864, 5.977643, 18.550191], [3.002375, 6.376182, 12.268202], [2.964171, 6.329296, 15.424635], [2.97049, 6.33495, 18.565153], [3.003963, 6.369386, 0.002763], [0.309466, 10.305885, 12.290288], [0.319486, 10.320848, 15.424635], [0.321473, 10.317749, 18.550942], [2.936249, 10.368126, 12.292712], [2.94028, 10.414031, 15.424635], [2.943384, 10.401873, 18.552404], [2.937824, 10.361851, -0.022795], [4.380325, 0.041856, 10.746849], [4.396175, 0.068514, 13.86111], [4.399977, 0.079452, 16.993433], [4.397866, 0.064483, 20.112926], [1.549846, 3.882325, 13.855625], [1.546366, 3.880806, 16.993433], [1.550155, 3.882367, 20.117038], [4.445063, 4.112676, 10.744933], [4.407442, 4.074301, 13.857054], [4.408834, 4.072004, 16.993433], [4.41167, 4.067747, 20.114156], [-1.292193, 8.241491, 13.841519], [-1.298493, 8.230574, 16.993433], [-1.298347, 8.254364, 20.139165], [1.512036, 8.388039, 10.638263], [1.553626, 8.419138, 13.847366], [1.563975, 8.421772, 16.993433], [1.552905, 8.41824, 20.130547], [-1.29211, 12.22093, 13.855838], [-1.289636, 12.223125, 16.993433], [-1.293437, 12.217085, 20.114979], [3.040909, 4.196003, 12.287883], [3.036907, 4.163199, 15.424635], [3.035416, 4.168023, 18.554604], [0.059423, 8.132482, 12.244831], [0.073434, 8.139379, 15.424635], [0.069859, 8.13684, 18.565589], [0.060615, 8.131072, 0.024824], [1.355051, 1.842237, 10.746347], [1.354164, 1.842343, 13.858975], [1.35342, 1.839714, 16.993433], [1.357162, 1.83898, 20.113384], [1.749932, 10.446988, 13.863799], [1.756921, 10.462864, 16.993433], [1.750855, 10.445543, 20.111873], [4.417415, 1.051201, 12.29812], [4.425716, 1.058387, 15.424635], [4.42527, 1.059666, 18.555986], [-1.331132, 11.22872, 12.298696], [-1.315375, 11.244191, 15.424635], [-1.31508, 11.234418, 18.551799], [-1.330578, 11.222889, -0.031363], [0.074427, 5.060614, 10.724975], [0.054089, 4.983313, 13.863312], [0.053391, 4.984941, 16.993433], [0.055073, 4.979842, 20.107941], [3.057872, 7.332819, 13.856797], [3.05695, 7.317637, 16.993433], [3.057779, 7.337446, 20.125661]]}}, "run_times": ["r²SCAN relaxation of a strained layer in the DFT code, 2 runs (20 atoms): 26 to 40 s each on 16 vCPUs (AMD EPYC).", "r²SCAN bands and permittivity of a strained layer in the DFT code, 2 runs (20 atoms): 91 to 101 s each on 16 vCPUs (AMD EPYC).", "r²SCAN, HSE06, dielectric-dependent hybrid and spin–orbit levels of a strained layer in the DFT code, 2 runs (20 atoms): 65 to 75 s each on 16 vCPUs (AMD EPYC).", "r²SCAN relaxation of the superlattice (140 atoms): 114 s on 16 vCPUs (AMD EPYC)."]}